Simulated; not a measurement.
{"formula": "Mg2NbN3", "space_group": "C2/c", "property": "orbital make-up of the electronic states", "method": {"name": "r²SCAN, with Löwdin's projections of the states", "program": "our DFT code", "known_error": "In our tests on 61 crystals, our DFT code and VASP agreed within 0.05 eV on a centre and 1 point on a share nine times in ten, but another choice of orbitals often changes a share by 10 to 60% of itself, and typically moves a centre by 0.1 eV, or by 0.3 for an early metal's d and 0.7 for a metal's p."}, "notes": ["Our DFT code projects the states on free atoms' orbitals, made orthogonal by Löwdin's method, and our own script averages over energy, so counts and shares are approximate.", "A shell's centre is the mean energy of the middle 80% of its filled states, over all its element's atoms, and its marks are the means around their 10% and 90% points. Its count includes its share of the bonds, so a formally empty shell has one too.", "What a shell has below the lowest energy that is counted, as in the 2s bands of N, O and F, is left out, so its count can be short.", "Energies are from the valence-band top, and states are counted down to −12 eV. A shell may have gaps between its marks, so its centre is a mean and needn't be a level. Weight in a distant band can pull a mark far out, and the centre too.", "The shares of the highest filled and the lowest empty state are means over any states that are degenerate with them. Those within 0.3 eV can differ, since a flatter band nearby can outweigh that state.", "The rest of the states lies in shells that aren't named, such as most elements' outer s, or in no orbital, as between the atoms. Most metals' empty p shells aren't projected on, so their neighbours' counts and shares take in part of that weight.", "The remaining notes are on the crystal's structure and ground state.", "The gap in r²SCAN is typically 20 to 30% too narrow, by our tests."], "structure": {"cell": {"a": 9.485, "b": 6.153, "c": 5.7, "beta": 117.83}, "sites": [["Mg", "8f", 0.1649, 0.0806, 0.0772], ["Nb", "4e", 0, 0.4106, 0.25], ["N", "4e", 0, 0.0995, 0.25], ["N", "8f", 0.1563, 0.4303, 0.0736]], "relaxed_in": "r²SCAN", "starting_structure": "a calculated one from the Materials Project"}, "values": {"filled_shells": {"Nb 4d": {"electrons_per_atom": 3.0, "centre_eV": -3.67, "lower_mark_eV": -4.9, "upper_mark_eV": -2.0}, "N 2p": {"electrons_per_atom": 4.5, "centre_eV": -2.56, "lower_mark_eV": -4.6, "upper_mark_eV": -0.8}}, "shares_within_0.3_eV_of_the_valence_band_top_percent": {"N 2p": 95, "Nb 4d": 1, "the rest": 4}, "shares_within_0.3_eV_of_the_conduction_band_bottom_percent": {"Nb 4d": 68, "N 2p": 19, "the rest": 13}, "shares_of_the_highest_filled_state_percent": {"N 2p": 97, "Nb 4d": 1, "the rest": 2}, "shares_of_the_lowest_empty_state_percent": {"Nb 4d": 71, "N 2p": 16, "the rest": 13}}, "ground_state": {"method": "r²SCAN", "program": "our DFT code", "energy_above_hull_meV_per_atom": 0, "magnetic_order": "none"}, "run_times": {"this_property": ["Our DFT code, r²SCAN single point with density of states (12 atoms, 5×5×5 k-mesh, 11×11×11 k-mesh for the density of states): 15 s on 16 vCPUs (AMD EPYC)."]}}